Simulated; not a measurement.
{"material": "GaN with Lu on 16.7% of the cation sites, as a (0001) film at -1% biaxial strain", "series": ["GaN with 8 X on cation sites, in a cell of 48 formula units, as a film at -1% strain: the element X changes", "GaN with n Lu on cation sites, in a cell of 48 formula units, as a film at -1% strain: the number n changes", "GaN with 8 Lu on cation sites, in a cell of 48 formula units, as a film: the strain changes"], "method": "Plane-wave PAW DFT in our DFT code, with static nuclei, in a neutral periodic cell of 48 formula units, Ga40Lu8N48. Structures were searched with the learned potential PET-MAD, which also proposed the steps, and relaxed on r²SCAN+rVV10's forces at the k-point (¼, ¼, ¼). Values in r²SCAN, PBEsol and LDA are each relaxed again in that functional, on its own lattice, and HSE06's are single points on the r²SCAN+rVV10 structures. Energies, gaps and charges are taken on four k-points that include Γ, after a search for lower electronic states, which also tries spin in the main method, and in the others if the gap is narrow. A gap is between the last filled and the first empty level there, a defect's included. The smooth cutoff is centred at 570 eV, or 510 eV in HSE06. The film is a bulk cell with no surfaces, whose plane is held at this strain from the same composition's stress-free wurtzite phase (positive is tensile). Its height is free. The cations are in one fixed quasi-random arrangement. Coordinations are Hoppe's effective ones, with their weighted bond lengths. The dopants' and vacancies' sites aren't searched again in the reversed state, so it can differ in energy. Uniform reversal is a climbing elastic band on which the columns of atoms along c are held in step. The atoms are otherwise free. A barrier is its top over the starting state. That top wasn't tested for a second unstable direction, so a lower way may lie beside it. The polarisation is half the charge that a reversal moves along c, by Berry phases. Those phases, and the images' and the reversed state's energies, are at (¼, ¼, ¼). The steepest slope is the field along c at which the band's own path would run downhill throughout. Nothing is relaxed in a field, so it only estimates the intrinsic coercive field. Real films switch by nuclei and moving walls, at lower fields. The free path holds no atoms, and its barrier depends on the cell's size. It was searched with PET-MAD, on which its way between the saddles rests. The other methods have only the saddle that is highest in the main one.", "known_errors": ["The checks against measurements give mean differences, for r²SCAN+rVV10 unless another method is named. Our marks were set beforehand. A value's is in brackets, and changes between compositions or stresses have to be within 50% of their size, with 80% going the right way.", "The polarisation, against the remanent one of AlScN, AlBN, AlYN, AlGdN, GaScN and ZnMgO films: 7% off on 15 values (mark 10%); the changes are 37% off; 6 of 6 go the right way. This met our marks.", "The steepest slope of a uniform reversal's energy against its polarisation, in stress-free cells, against alloy films' coercive fields: 4.0 times as large on 9 values (mark 50%). This missed our marks. In clamped AlScN it's 6 times. Films switch by nuclei and moving walls.", "That slope's relative changes, against those of coercive fields: the changes are 39% off; 12 of 14 go the right way. This met our marks.", "Barriers have no measured values. Other dopants weren't checked, nor the effects of vacancies.", "VASP's r²SCAN+rVV10 differs by 1% on 6 barriers (of 228 meV per formula unit on average).", "In undoped crystals, on 24 barriers (of 409 meV per formula unit on average), the differences from the RPA are 3% for r²SCAN+rVV10, 4% for r²SCAN, 8% for PBEsol, 4% for LDA and 2% for HSE06.", "The free path is searched twice, the second time harder, and the lower sound one is kept. ", "Our DFT code warns that the Berry phases' mesh is coarse, but 2×2×4 k-points changed 7 polarisations by 0.2% at most.", "Another quasi-random arrangement of the dopants changed 12 uniform barriers by 4% on average, and 19 meV per formula unit at most."], "starting_state": {"r²SCAN+rVV10": {"a_A": 3.233, "c_A": 5.27, "c_over_a": 1.63, "mean_u": 0.3777, "least_and_most_buckling_of_a_column_A": [0.42, 0.72], "volume_per_cation_site_A3": 23.84, "by_element": {"Ga": {"coordination": 4.0, "bond_A": 1.948, "bader_charge_e": 1.65}, "Lu": {"coordination": 4.0, "bond_A": 2.146, "bader_charge_e": 1.95}, "N": {"coordination": 3.8, "bond_A": 1.967, "bader_charge_e": -1.7}}, "mean_stress_in_the_plane_GPa": -3.6}, "gap_eV": {"r²SCAN+rVV10": 2.55, "HSE06": 3.4}}, "uniform_reversal": {"by the layered hexagonal structure": {"motion": "Each buckled layer flattens, and buckles the other way.", "barrier_meV_per_formula_unit": {"r²SCAN+rVV10": 507.4, "r²SCAN": 496.8, "PBEsol": 481.1, "LDA": 507.0, "HSE06": 509.0}, "polarisation_uC_per_cm2": {"r²SCAN+rVV10": 127.7, "r²SCAN": 127.1, "PBEsol": 127.6, "LDA": 130.3}, "steepest_slope_as_a_field_there_and_back_MV_per_cm": {"r²SCAN+rVV10": [40.1, 40.3], "r²SCAN": [39.0, 39.3], "PBEsol": [37.8, 38.1], "LDA": [39.9, 40.5]}, "reversed_state's_energy_meV_per_formula_unit": {"r²SCAN+rVV10": 2.0, "r²SCAN": 1.9, "PBEsol": 1.7, "LDA": 1.9}, "r²SCAN+rVV10": {"anions'_mean_travel_against_the_cations_A": 1.289, "effective_charge_of_an_anion_over_that_travel_e": -2.95, "images": {"charge_switched_uC_per_cm2": [0.0, 1.3, 6.1, 21.8, 49.2, 86.5, 127.9, 168.7, 203.7, 230.8, 248.8, 254.4, 255.5], "energy_meV_per_formula_unit": [0.0, 2.4, 16.7, 78.3, 236.1, 426.5, 507.9, 428.4, 251.6, 91.6, 18.1, 3.9, 2.0], "largest_force_left_eV_per_A": 0.06}}, "top": {"r²SCAN+rVV10": {"a_A": 3.233, "c_A": 5.198, "c_over_a": 1.608, "mean_u": 0.4997, "least_and_most_buckling_of_a_column_A": [0.0, 0.01], "volume_per_cation_site_A3": 23.52, "by_element": {"Ga": {"coordination": 3.1, "bond_A": 1.843, "bader_charge_e": 1.67}, "Lu": {"coordination": 4.1, "bond_A": 2.125, "bader_charge_e": 1.96}, "N": {"coordination": 2.9, "bond_A": 1.862, "bader_charge_e": -1.72}}, "mean_stress_in_the_plane_GPa": -21.3}, "gap_eV": {"r²SCAN+rVV10": 2.22, "HSE06": 3.06}}}}, "lowest_free_path_found": {"search": "PET-MAD relaxed 10 paths, towards 1 reversed state. The one that was kept, by its r²SCAN+rVV10 top, began as the route by the layered hexagonal structure, taken by single columns. It has 18 high summits in PET-MAD, of which r²SCAN+rVV10 refined 1.", "barrier_meV_per_formula_unit": {"r²SCAN+rVV10": 104.3, "r²SCAN": 98.0, "PBEsol": 97.4, "LDA": 104.5, "HSE06": 94.2}, "r²SCAN+rVV10": {"barrier_eV_per_cell": 5.01, "barrier_over_the_lowest_uniform_one": 0.21, "columns_at_the_top": {"under a fifth of the way": 15, "on their way": 1, "over four fifths of the way": 8}}, "top": {"r²SCAN+rVV10": {"a_A": 3.233, "c_A": 5.378, "c_over_a": 1.664, "mean_u": 0.4578, "least_and_most_buckling_of_a_column_A": [-0.72, 0.74], "volume_per_cation_site_A3": 24.34, "by_element": {"Ga": {"coordination": 3.9, "bond_A": 1.941, "bader_charge_e": 1.65}, "Lu": {"coordination": 4.0, "bond_A": 2.149, "bader_charge_e": 1.96}, "N": {"coordination": 3.8, "bond_A": 1.96, "bader_charge_e": -1.7}}, "mean_stress_in_the_plane_GPa": -4.5}, "gap_eV": {"r²SCAN+rVV10": 2.15, "HSE06": 3.0}}}, "changes": {"from": "GaN with Lu on 16.7% of the cation sites, as a (0001) film at 0% biaxial strain", "the barrier to uniform reversal by the layered hexagonal structure, in meV per formula unit": {"r²SCAN+rVV10": 52.1, "r²SCAN": 46.3, "PBEsol": 49.8, "LDA": 54.4, "HSE06": 46.5, "methods_agree_on_the_sign": "yes"}, "the barrier on the lowest free path found, in meV per formula unit": {"r²SCAN+rVV10": 2.6, "r²SCAN": 1.7, "PBEsol": 2.2, "LDA": 2.8, "HSE06": 0.2, "methods_agree_on_the_sign": "too close to tell"}, "the polarisation that reverses by the layered hexagonal structure, in μC/cm²": {"r²SCAN+rVV10": 4.5, "r²SCAN": 4.3, "PBEsol": 4.4, "LDA": 4.7, "methods_agree_on_the_sign": "yes"}}, "r²SCAN+rVV10_structure_at_the_top_by_the_layered_hexagonal_structure": {"cell_A": [[9.698, 0.0, 0.0], [0.0, 11.198, 0.0], [0.0, 0.0, 10.395]], "fractional_positions": {"Ga": "0.0014 0.0031 0.9687; 0.1643 0.2486 0.9595; 0.9998 0.1642 0.2192; 0.1658 0.4086 0.2436; 0.9910 0.9996 0.4672; 0.1567 0.2446 0.4787; 0.9919 0.1696 0.7195; 0.1587 0.4092 0.6964; 0.0079 0.4984 0.9694; 0.1601 0.7559 0.9616; 0.0084 0.6756 0.2177; 0.1657 0.9250 0.2087; 0.9930 0.5026 0.4698; 0.1598 0.7513 0.4695; 0.9964 0.6665 0.7208; 0.1586 0.9236 0.7248; 0.3297 0.0023 0.9667; 0.4958 0.2512 0.9565; 0.3278 0.1715 0.2202; 0.4989 0.3980 0.2255; 0.5081 0.2459 0.4872; 0.3274 0.1605 0.7194; 0.3303 0.4909 0.9679; 0.4987 0.7479 0.9649; 0.4965 0.9291 0.2228; 0.5051 0.7509 0.4768; 0.5045 0.9210 0.7137; 0.8371 0.2572 0.9764; 0.6658 0.1615 0.2052; 0.6733 0.0006 0.4705; 0.8304 0.2487 0.4628; 0.6740 0.1640 0.7339; 0.8390 0.4206 0.7238; 0.6663 0.5010 0.9786; 0.8396 0.7430 0.9748; 0.8387 0.9192 0.2167; 0.6750 0.5006 0.4680; 0.8367 0.7515 0.4628; 0.6801 0.6741 0.7211; 0.8376 0.9157 0.7197", "Lu": "0.3311 0.0015 0.4691; 0.5115 0.4133 0.7236; 0.3257 0.6590 0.2024; 0.3356 0.4931 0.4715; 0.3295 0.6696 0.7318; 0.6673 0.9964 0.9667; 0.8391 0.4177 0.2169; 0.6641 0.6727 0.2222", "N": "0.0010 0.0040 0.2090; 0.1601 0.2478 0.2115; 0.9940 0.1626 0.4804; 0.1432 0.4063 0.4723; 0.9946 0.0059 0.7267; 0.1628 0.2454 0.7262; 0.9955 0.1690 0.9580; 0.1680 0.4125 0.9679; 0.0252 0.5146 0.2201; 0.1572 0.7662 0.1820; 0.0008 0.6646 0.4831; 0.1455 0.9110 0.4671; 0.0024 0.4998 0.7187; 0.1477 0.7627 0.7488; 0.9998 0.6610 0.9549; 0.1670 0.9238 0.9663; 0.3297 0.0071 0.2378; 0.4995 0.2377 0.2096; 0.3328 0.1890 0.4683; 0.5276 0.4081 0.4998; 0.3291 0.9960 0.6977; 0.4991 0.2272 0.7331; 0.3310 0.1661 0.9709; 0.4979 0.4183 0.9477; 0.3377 0.4749 0.2509; 0.4875 0.7706 0.2228; 0.3310 0.6822 0.4696; 0.5189 0.9130 0.4897; 0.3209 0.4902 0.6891; 0.5186 0.7553 0.7184; 0.3313 0.6589 0.9654; 0.4795 0.9087 0.9466; 0.6672 0.9966 0.1974; 0.8315 0.2337 0.2333; 0.6680 0.1621 0.4709; 0.8337 0.4160 0.4493; 0.6746 0.9991 0.7397; 0.8291 0.2575 0.7057; 0.6696 0.1838 0.9679; 0.8400 0.4209 0.9912; 0.6445 0.4905 0.1912; 0.8517 0.7580 0.2465; 0.6678 0.6633 0.4531; 0.8308 0.9173 0.4567; 0.6912 0.5157 0.7548; 0.8385 0.7551 0.6907; 0.6679 0.6715 0.9897; 0.8518 0.9038 0.9793"}}, "run_times": ["one route's r²SCAN+rVV10 relaxations and elastic bands in our DFT code, with starts and steps from PET-MAD (96 atoms): 1,936 s on 8 vCPUs (Intel Xeon).", "a search for paths with PET-MAD, and its r²SCAN+rVV10 saddles in our DFT code, 2 runs (96 atoms): 2,335 to 3,413 s each on 16 vCPUs (Intel Xeon).", "r²SCAN+rVV10 single points in our DFT code, with a search for lower electronic states and Bader charges (96 atoms): 1,050 s on 8 vCPUs (Intel Xeon).", "the phases, bands and saddle relaxed again in r²SCAN, in our DFT code, with steps from PET-MAD (96 atoms): 1,791 s on 8 vCPUs (Intel Xeon).", "r²SCAN single points in our DFT code, with a search for lower electronic states (96 atoms): 462 s on 8 vCPUs (Intel Xeon).", "the phases, bands and saddle relaxed again in PBEsol, in our DFT code, with steps from PET-MAD (96 atoms): 583 s on 8 vCPUs (Intel Xeon).", "PBEsol single points in our DFT code, with a search for lower electronic states (96 atoms): 124 s on 8 vCPUs (Intel Xeon).", "the phases, bands and saddle relaxed again in LDA, in our DFT code, with steps from PET-MAD (96 atoms): 1,098 s on 8 vCPUs (Intel Xeon).", "LDA single points in our DFT code, with a search for lower electronic states (96 atoms): 241 s on 8 vCPUs (Intel Xeon).", "HSE06 single points in our DFT code, with a search for lower electronic states (96 atoms): 1,365 s on 16 vCPUs (AMD EPYC).", "r²SCAN+rVV10 single points in our DFT code, with a search for lower electronic states and Berry phases (96 atoms): 310 s on 8 vCPUs (Intel Xeon).", "r²SCAN single points in our DFT code, with a search for lower electronic states and Berry phases (96 atoms): 567 s on 8 vCPUs (Intel Xeon).", "PBEsol single points in our DFT code, with a search for lower electronic states and Berry phases (96 atoms): 497 s on 8 vCPUs (Intel Xeon).", "LDA single points in our DFT code, with a search for lower electronic states and Berry phases (96 atoms): 325 s on 8 vCPUs (Intel Xeon)."]}